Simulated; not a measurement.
{"reaction": "Zn(OMe)2 → Zn(OMe) + OMe", "what": "Loss of OMe from dimethoxozinc as a radical, in the gas", "ligands": {"OMe": "methoxo"}, "about": "Each species is calculated as one uncharged molecule in vacuum, in its lowest form found, whatever its form in a real solid, liquid or vapour. Molecules are chosen to fill series, and some have never been made.", "series": ["Loss of OMe from M(OMe)2 as a radical, in the gas", "Loss of X from Zn(OMe)X as a radical, in the gas", "Loss of X from ZnX2 as a radical, in the gas", "Loss of OMe from Zn(OMe)Z as a radical, in the gas"], "method": {"program": "The DFT code, in Gaussian basis sets, with all electrons and scalar relativity (X2C).", "structures": "Shapes, conformers and spins were searched with the learned potential OrbMol-v2. The lowest few of each spin were then relaxed in PBE0-D3(BJ), which also gave the harmonic vibrations. That used x2c-TZVPPall on C and H, and the energies' basis on other atoms.", "energies": "Single points on those structures, each with a search for lower electronic states, in x2c-TZVPPall (quadruple zeta from K on) with added diffuse functions, and with no counterpoise correction. Open shells are unrestricted, and so is a singlet where that lowers it. Each species has the spin that is lowest in ωB97M-V, which is the main method. ωB97M(2) is a double hybrid.", "CCSD(T)": "On restricted Hartree–Fock orbitals, in x2c-TZVPPall, plus MP2's change on going to x2c-QZVPPall with added diffuse functions. Hf to Hg instead have cc-pwCVTZ-PP and cc-pwCVQZ-PP, with core potentials. The valence is correlated, with any shells just under it, and the rest is frozen. It isn't extrapolated to a complete basis.", "thermal_terms": "An ideal gas at 1 bar, of rigid rotors with PBE0-D3(BJ)'s unscaled harmonic vibrations. The entropy of modes under about 100 cm⁻¹ is damped by Grimme's formula. Only one conformer counts, so entropies and free energies of floppy molecules are rough. All the methods share these terms, and the spin–orbit shift.", "charges_and_bond_orders": "Intrinsic charges and spin populations come from the DFT code's own form of intrinsic atomic orbitals, and bond orders are Wiberg–Mayer indices in similar orbitals.", "spin_orbit_coupling": "Only degenerate radicals' first-order lowering is counted, from their PBE0 orbitals, or for a free atom from the DFT code's built-in PBE atom."}, "check_against_measurements": "This reaction counts as unchecked, as the check had too few cases like it. On 36 measured main-group bond enthalpies (nearly all to H, halogens or alkyls, and none of them to Ga or In), ωB97M-V is off by a mean of 10 kJ/mol (3.1%), and passes the marks that were set beforehand.", "check_of_the_search": "Of 139 random reactions that were searched again, with 2.5 times the effort and other random starts, 0 of 263 species and 2 of 32 saddles came out over 4 kJ/mol lower. The largest fall in a barrier was 41 kJ/mol (13%). The reaction enthalpies moved by a mean of 0.1 kJ/mol (0.04%). That leaves out 1 whose repeat hadn't ended.", "products_less_reactants": {"enthalpy_at_298_K_kJ_per_mol": {"ωB97M-V": 337.0, "PBE0-D3(BJ)": 319.2, "r²SCAN-D4": 318.6, "ωB97M(2)": 346.4, "CCSD(T)": 358.7}, "agreement": "The 5 values agree on its sign. They span 40 kJ/mol, or 12% of ωB97M-V's.", "its_parts_kJ_per_mol": {"ωB97M-V electronic energy": 351.8, "spin–orbit shift": -0.8, "PBE0-D3(BJ) zero-point energy": -15.5, "heating to 298 K": 1.5}, "PBE0-D3(BJ)_entropy_at_298_K_J_per_mol_K": 161, "ωB97M-V_Gibbs_energy_at_1_bar_kJ_per_mol": {"298 K": 289, "500 K": 254, "700 K": 220}, "D3(BJ)_dispersion's_part_of_PBE0's_value_kJ_per_mol": 4.2}, "the_broken_bond_in_PBE0-D3(BJ)": {"ligand": "OMe", "distances_Å": {"Zn–O": 1.752}, "bond_order": 0.48, "relaxed_force_constant_N_per_m": 369, "ligand's_intrinsic_charge_e": -0.71, "ligand's_Bader_charge_e": -0.61, "electronic_energy_to_part_the_unrelaxed_fragments_kJ_per_mol": 343, "their_relaxation_afterwards_kJ_per_mol": {"the rest": -4, "the ligand": -5}}, "ceilings_on_the_rate": {"method": "A rough ceiling, as no path was searched: the equilibrium constant, times the rate at which the two products would rejoin if every collision of hard spheres 5 Å across did so, and at most kT/h. A barrier to rejoining, a change of spin or the need to line up makes the real rate lower, perhaps by powers of ten. It's the forward rate alone, in the high-pressure limit, so a small molecule at a reactor's pressure can be far slower, and a surface far faster. The rates aren't checked against measurements, and an error of 10 kJ/mol changes one 8-fold at 300 °C. The methods share their entropies, whose error can be tenfold too, and isn't in the spread.", "200 °C": {"log10_of_the_rate_per_s": {"ωB97M-V": -18.7, "PBE0-D3(BJ)": -16.7, "r²SCAN-D4": -16.7, "ωB97M(2)": -19.7, "CCSD(T)": -21.1}, "spread_across_methods_in_powers_of_ten": 4.4, "in_ωB97M-V": {"set_by": "the products' parting", "ΔH_kJ_per_mol": 336, "log10_of_the_prefactor_of_exp(−ΔH/RT)_per_s": 18.4}}, "300 °C": {"log10_of_the_rate_per_s": {"ωB97M-V": -12.2, "PBE0-D3(BJ)": -10.5, "r²SCAN-D4": -10.5, "ωB97M(2)": -13.0, "CCSD(T)": -14.1}, "spread_across_methods_in_powers_of_ten": 3.7, "in_ωB97M-V": {"set_by": "the products' parting", "ΔH_kJ_per_mol": 335, "log10_of_the_prefactor_of_exp(−ΔH/RT)_per_s": 18.4}}, "400 °C": {"log10_of_the_rate_per_s": {"ωB97M-V": -7.6, "PBE0-D3(BJ)": -6.2, "r²SCAN-D4": -6.2, "ωB97M(2)": -8.3, "CCSD(T)": -9.3}, "spread_across_methods_in_powers_of_ten": 3.1, "in_ωB97M-V": {"set_by": "the products' parting", "ΔH_kJ_per_mol": 334, "log10_of_the_prefactor_of_exp(−ΔH/RT)_per_s": 18.3}}}, "species": [{"species": "Zn(OMe)2", "name": "dimethoxozinc", "formula": "C2H6O2Zn", "spin": "singlet", "starts_relaxed": {"by the learned potential": 32, "by DFT, until clearly higher": 1}, "in_PBE0-D3(BJ)": {"bonds_to_the_centre": [{"ligand": "OMe", "count": 2, "distances_Å": {"Zn–O": 1.752}, "bond_order": 0.48, "relaxed_force_constant_N_per_m": 369, "ligand's_intrinsic_charge_e": -0.71}], "angles_degrees": {"O–Zn–O": [174]}, "centre's_charge_e": {"intrinsic": 1.42, "Bader": 1.23}, "dipole_moment_D": 1.25, "highest_filled_level_eV": -7.48, "orbital_gap_eV": 6.46, "zero_point_energy_kJ_per_mol": 217.2, "entropy_at_298_K_J_per_mol_K": 368, "strongest_harmonic_infrared_bands_[cm⁻¹,km/mol]": [[692, 70], [1131, 437], [2986, 219], [3038, 110], [3071, 78]], "atoms_Å": "Zn 0.000 0.000 0.000; C 2.428 -1.155 -0.774; O 1.271 -1.205 0.018; H 2.208 -1.199 -1.848; H 3.033 -0.258 -0.591; H 3.047 -2.024 -0.530; C -1.634 2.079 0.910; O -1.383 1.075 -0.038; H -1.775 1.681 1.922; H -0.839 2.833 0.953; H -2.558 2.592 0.627"}}, {"species": "Zn(OMe)", "name": "methoxozinc", "formula": "CH3OZn", "spin": "doublet", "⟨S²⟩_in_ωB97M-V": 0.755, "starts_relaxed": {"by the learned potential": 24, "by DFT, until clearly higher": 3}, "in_PBE0-D3(BJ)": {"bonds_to_the_centre": [{"ligand": "OMe", "count": 1, "distances_Å": {"Zn–O": 1.819}, "bond_order": 0.49, "relaxed_force_constant_N_per_m": 238, "ligand's_intrinsic_charge_e": -0.75}], "centre's_charge_e": {"intrinsic": 0.75, "Bader": 0.59}, "centre's_intrinsic_spin_population": 0.74, "dipole_moment_D": 1.52, "highest_filled_level_eV": -6.2, "orbital_gap_eV": 3.07, "zero_point_energy_kJ_per_mol": 106.2, "entropy_at_298_K_J_per_mol_K": 296, "strongest_harmonic_infrared_bands_[cm⁻¹,km/mol]": [[509, 25], [1108, 138], [2978, 115], [3029, 61], [3052, 28]], "atoms_Å": "Zn 0.000 0.000 0.000; C -0.563 2.528 -1.188; O -0.834 1.156 -1.129; H -1.210 2.971 -1.954; H -0.772 3.049 -0.245; H 0.475 2.749 -1.472"}}, {"species": "OMe", "name": "methoxyl radical", "formula": "CH3O", "smiles": "C[O]", "spin": "doublet", "⟨S²⟩_in_ωB97M-V": 0.754}], "run_times": ["search over shapes, conformers and spins, with the learned potential OrbMol-v2, 3 runs (5 to 11 atoms): 15 to 26 s each on 4 vCPUs (AMD EPYC, Intel Xeon).", "PBE0-D3(BJ) relaxations and vibrations, in the DFT code, 3 runs (5 to 11 atoms): 26 to 90 s each on 4 vCPUs (AMD EPYC).", "single points in four functionals, with PBE0's charges and bond orders, in the DFT code, 3 runs (5 to 11 atoms): 17 to 78 s each on 4 vCPUs (AMD EPYC).", "CCSD(T) in a triple-zeta basis, and MP2 in a quadruple-zeta one, in the DFT code (11 atoms): 43 s on 16 vCPUs (AMD EPYC).", "CCSD(T) in a triple-zeta basis, and MP2 in a quadruple-zeta one, in the DFT code (6 atoms): 61 s on 8 vCPUs (AMD EPYC).", "CCSD(T) in a triple-zeta basis, and MP2 in a quadruple-zeta one, in the DFT code (5 atoms): 16 s on 4 vCPUs (AMD EPYC).", "PBE0-D3(BJ) single points of the two unrelaxed fragments, in the DFT code (6 atoms): 7 s on 4 vCPUs (AMD EPYC)."]}